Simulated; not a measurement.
{"formula": "SrZrO3", "space_group": "R-3c", "property": "spin–orbit splittings at the band edges", "method": {"name": "r²SCAN with spin–orbit coupling", "program": "dft", "known_error": "In our tests on 11 semiconductors with no atom heavier than tellurium, r²SCAN's split-off energies were typically 5% under the measured ones (in Carrier and Wei, arXiv:cond-mat/0403409), while its gaps are usually too narrow, and its spin splittings have had only one test against measurement (Sakano et al., arXiv:1205.3005)."}, "notes": ["The bands, and so the gap, were made self-consistent with spin–orbit coupling, with no atom moved.", "The crystal has an inversion, which with time reversal keeps every level twofold, so no band's spins are split.", "Coordinates of k are in the reciprocal axes of the conventional cell.", "The remaining notes are on the crystal's structure and ground state.", "The gap in r²SCAN is typically 20 to 30% too narrow, by our tests."], "caution": "Some of these results are doubtful; see the notes after them.", "structure": {"cell": {"a": 5.837, "c": 14.178}, "sites": [["Sr", "6a", 0, 0, 0.25], ["Zr", "6b", 0, 0, 0], ["O", "18e", 0.4324, 0, 0.25]], "relaxed_in": "r²SCAN", "starting_structure": "a calculated one from the Open Quantum Materials Database"}, "values": {"r²SCAN_gap_without_the_coupling_eV": 4.25, "r²SCAN_gap_with_the_coupling_eV": 4.24, "valence_top_at": "near k = (0, 0.5, 0.87)", "conduction_bottom_at": "Γ", "valence_spin_splitting_meV": 0, "valence_spin_splitting_coefficient_α_eV_Å": 0, "conduction_spin_splitting_meV": 0, "conduction_spin_splitting_coefficient_α_eV_Å": 0}, "ground_state": {"method": "r²SCAN", "program": "dft", "energy_above_hull_meV_per_atom": 7, "magnetic_order": "none"}, "notes_on_the_results": {"notes": ["Without the coupling, the conduction edge at Γ has three levels within 88 meV. With it, the second pair of levels there lies 75 meV higher than the first, and the third 132 meV higher. The closest fit to one threefold level has a split-off energy of 72 meV, with the reverse of the coupling's sign in p orbitals. That doesn't count as a value, since unrelated levels can fit an energy so far under their spread by chance.", "Without the coupling, the valence edge isn't a threefold level that lies clear of the other bands, so it gets no split-off energy.", "The remaining notes are on the crystal's structure and ground state.", "The crystal lies 7 meV per atom above another structure of this formula, a measured one (COD 1528398) in space group Pnma."]}, "run_times": {"this_property": ["r²SCAN+SOC single point with band energies (10 atoms, 4×4×4 k-mesh, with a search for the band edges over many further k-points): 8 s on 16 vCPUs (AMD EPYC)."]}}